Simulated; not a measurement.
{"formula": "CaTa2O6", "space_group": "Pnma", "property": "barrier to an ion's migration", "of": {"ion": "Ca", "charge": 2, "mechanism": "interstitial", "path": "the easiest"}, "method": {"name": "HSE06 in a supercell, on paths from nudged elastic bands in the learned potential PET-MAD", "program": "The DFT code, with UPET 0.3.1 and ASE 3.30 for the paths", "known_error": ""}, "notes": ["The barrier is the least energy, above the lowest form of one isolated interstitial, at which the hops that were found join into an endless path. The energy to make the interstitial, its binding to other defects, and zero-point motion are left out.", "The potential's own figures, the hops' lengths and the size corrections come from structures that the learned potential PET-MAD relaxed and DFT didn't. The potential was trained on r²SCAN, and has no notion of charge.", "Each energy has its own size correction, for the strain between the defect and its periodic copies, which the potential finds in a cell of 288 atoms.", "HSE06 samples the supercell's whole zone with one special k-point.", "The search follows a limited number of forms and hops, and can miss a lower path.", "Fixed settings of the search for hops, unless a run says otherwise: BFGS relaxes the defect's forms to 0.015 eV/Å or for 150 steps, whichever comes first. Each hop is first relaxed halfway along, in up to 5 of the roomiest ways past the atoms in between. Only hops that may bear on a barrier, and a few more, get a band, by one of those ways. Another way gets one only if its middle lies below that band's top, so a lower way can be missed. A band starts with 5 to 9 images between its ends, and has springs of 1 eV/Å² and the improved tangent. FIRE moves it to 0.3 eV/Å or for 25 steps, and then, with its top image climbing and looser limits for the others, to 0.04 eV/Å or for 80 steps. A band that passes a resting place is split there. A top image that hasn't settled is then moved on its own, by BFGS. A hop is given up if its ends relax to other places, if over 0.12 eV/Å is left on its top image, or if an atom jumps over 2.2 Å between images. In a larger cell BFGS relaxes each form and saddle to 0.01 eV/Å or for 110 steps, with a saddle kept from moving along its unstable mode, or along its band if none is found. It counts as lost there if its fastest atom's distance to one of its 4 nearest neighbours changes by over 0.3 Å. Any band still running 120 minutes into the search is stopped, and so is any relaxation at 180 minutes.", "Fixed settings of the denser bands in PET-MAD: up to 12 hops that still have no saddle, and may decide the easiest path or the barrier that was asked for, get such bands from two starts, and keep the lower. Those have 7 to 35 images between their ends, whatever number the run has set, and springs of 5 eV/Å². FIRE moves them whole for up to 250 steps, and only then do their top images climb, by BFGS. They are given up 220 minutes into the search, and in this potential the search's other two limits on time are 180 minutes longer than usual.", "Fixed settings of DFT's correction of a hop: it takes up to 10 quasi-Newton steps, which start from the potential's force constants and move no atom over 0.2 Å. They end once the next is predicted to change the energy by under 0.02 eV, or 0.06 after the last that is allowed, and that change is added. A saddle whose first forces reach 0.15 eV/Å (rms) is also tested by a step off it, if any step is left. HSE06 takes its own such steps after the semilocal functional's, from that one's geometry and force constants wherever it has settled the cell.", "The values leave out spin–orbit coupling.", "The remaining notes are on the crystal's structure and ground state.", "In a wide-gap oxide of Ti, V, Nb, Ta, Mo or W, the gap in r²SCAN is typically 0 to 15% below the measured edge of absorption, by our tests."], "caution": "Some of these results are doubtful; see the notes after them.", "structure": {"cell": {"a": 11.095, "b": 7.505, "c": 5.362}, "sites": [["Ca", "4c", 0.0418, 0.25, 0.0417], ["Ta", "8d", 0.1412, 0.5056, 0.5378], ["O", "4c", 0.1448, 0.25, 0.4479], ["O", "4c", 0.378, 0.25, 0.1629], ["O", "8d", 0.024, 0.5406, 0.2711], ["O", "8d", 0.2123, 0.061, 0.8702]], "relaxed_in": "r²SCAN", "starting_structure": "a measured one from the Crystallography Open Database"}, "values": {"barrier_eV": 3.86, "path_crosses_the_crystal": "along b", "hops_calculated_in_DFT": [{"between": "two like interstitial sites", "atoms_move_in_step": false, "atoms_move_by_Å": [4.0, 2.39], "saddle_above_the_lowest_form_eV": 3.86}], "neighbours_of_the_ion_that_moves_farthest": {"at_the_limiting_saddle": "4 O at 2.03 to 2.33 Å, 1 more O at 2.45 Å and 3 Ta at 2.85 to 3.02 Å", "nearest_other_atom_there": "Ca at 2.85 Å", "nearest_O_there_had_they_not_moved": "1.48 to 2.73 Å"}, "size_correction_in_the_barrier_eV": -0.02, "by_the_learned_potential_alone": {"barrier_eV": 3.75, "energies_along_the_limiting_hop_without_size_correction_eV": [0.0, 0.28, 0.82, 1.02, 0.92, 1.78, 3.13, 3.77, 2.87, 1.31, 0.42, 0.01], "limiting_hop_bows_by_Å": 0.3}}, "ground_state": {"method": "r²SCAN", "program": "dft", "energy_above_hull_meV_per_atom": 0, "magnetic_order": "none"}, "notes_on_the_results": {"notes": ["The supercell has 72 atoms and repeats every 9.2 Å, with the crystal's lattice held. The interstitial is made by adding Ca²⁺, against a uniform background charge, so no polaron goes with it. The lattice is r²SCAN's, and HSE06's own could give another barrier. The potential has no notion of charge, so its own energies may be those of another charge.", "As the potential relaxes it, without DFT, the interstitial is at (0.16, 0.75, 0.09), with 8 O at 2.28 to 2.54 Å, 6 Ta at 3.03 to 3.50 Å and 1 Ca at 2.85 Å.", "In the potential, and before any correction for the cell's size, the limiting hop has a resting place on the way, 2.84 eV below the saddle.", "For comparison, r²SCAN by the DFT code puts the limiting saddle 3.97 eV above the same form of the interstitial, with the same correction for the cell's size, where HSE06 has 3.86.", "On the interstitial as r²SCAN had relaxed it, HSE06 found forces of 0.12 eV/Å (rms), and took 1 step, which moved atoms by up to 0.02 Å. On the saddle as r²SCAN had relaxed it, HSE06 found forces of 0.12 eV/Å (rms), and took 1 step, which moved atoms by up to 0.03 Å.", "Of 13 candidate hops, the potential has a finished band for 11. The search dropped 1 of the 13 beforehand, for lying over about 5 eV halfway or for sliding to another resting place. With no correction for the cell's size, it has the limiting hop's top at 3.77 eV. The lowest hops that this calculation left to the potential are one in which 2 atoms move together, by 4.40 and 2.39 Å, with its top at 4.52 eV; one in which 2 atoms move together, by 4.07 and 2.39 Å, at 5.21 eV; one in which 2 atoms move, but not in step, by 4.07 and 4.00 Å, at 6.69 eV. Those with no finished band include one in which 2 atoms move, by 5.17 and 2.39 Å, whose roughly relaxed middle lies at 4.63 eV (though its saddle is probably over 5.15).", "HSE06's barrier was sought only for the easiest path. In the semilocal functional, the easiest path takes 3.97 eV, and joining hops into one network in all three directions takes 4.69 eV, by a calculation that rests partly on structures which only the potential relaxed.", "The potential's own barrier is rough, as any over 3 eV is, since a potential learns few cells that are so squeezed.", "In the supercell the potential has 3.77 eV for the saddle that limits its own easiest path, and on the same structures, with no atom moved, a second potential, PET-OMat, has 3.80 eV."]}, "run_times": {"this_property": ["HSE06 single point, 5 runs: from 19 s (36 atoms, 8 k-points) to 41 s (73 atoms, 1 k-point, charged cell) on 16 vCPUs (AMD EPYC), summing to 2.8 min.", "r²SCAN single point, 5 runs: from 10 s (36 atoms, 8 k-points) to 21 s (73 atoms, 1 k-point, charged cell) on 4 vCPUs (AMD EPYC), summing to 86 s.", "The learned potential PET-MAD, relaxations and nudged elastic bands for an interstitial's hops, then single points of the smaller cell in PET-OMat (73 atoms, at least 11 paths, minima and saddles relaxed again with 289 atoms): 2.9 h on 16 vCPUs (AMD EPYC).", "The learned potential PET-MAD, finite-difference Hessian to precondition DFT's steps, 2 runs (73 atoms): 79 to 81 s each on 4 vCPUs (AMD EPYC).", "Together these used 47 vCPU-hours."]}}